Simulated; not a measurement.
{"formula": "CaAg3O4", "space_group": "Pm-3n", "property": "orbital make-up of the electronic states", "method": {"name": "r²SCAN, with Löwdin's projections of the states", "program": "our DFT code", "known_error": "In our tests on 61 crystals, our DFT code and VASP agreed within 0.05 eV on a centre and 1 point on a share nine times in ten, but another choice of orbitals often changes a share by 10 to 60% of itself, and typically moves a centre by 0.1 eV, or by 0.3 for an early metal's d and 0.7 for a metal's p."}, "notes": ["Our DFT code projects the states on free atoms' orbitals, made orthogonal by Löwdin's method, and our own script averages over energy, so counts and shares are approximate.", "A shell's centre is the mean energy of the middle 80% of its filled states, over all its element's atoms, and its marks are the means around their 10% and 90% points. Its count includes its share of the bonds, so a formally empty shell has one too.", "What a shell has below the lowest energy that is counted, as in the 2s bands of N, O and F, is left out, so its count can be short.", "Energies are from the Fermi level, and states are counted down to −12 eV. A shell may have gaps between its marks, so its centre is a mean and needn't be a level. Weight in a distant band can pull a mark far out, and the centre too.", "Densities of states are of both spins, and are converged to about 5%, except beside narrow peaks and in dips. Those at the Fermi level are averaged over about 0.1 eV, so beside a steep edge they take in its tail.", "The rest of the states lies in shells that aren't named, such as most elements' outer s, or in no orbital, as between the atoms. Most metals' empty p shells aren't projected on, so their neighbours' counts and shares take in part of that weight.", "The empty d shell of Ca is projected on for the shares, and not for the counts.", "The d shell of Ca is wide enough to take in part of the neighbours' states, so its weight at the Fermi level can be too high."], "caution": "The crystal's structure or ground state is in some doubt; see the notes after the results.", "structure": {"cell": {"a": 5.98}, "sites": [["Ag", "6c", 0.25, 0, 0.5], ["Ca", "2a", 0, 0, 0], ["O", "8e", 0.25, 0.25, 0.25]], "relaxed_in": "r²SCAN", "starting_structure": "a calculated one, made by putting other elements into a structure from the Materials Project or the Crystallography Open Database and relaxing it with the learned potential PET-OMat"}, "values": {"filled_shells": {"Ag 4d": {"electrons_per_atom": 9.4, "centre_eV": -4.48, "lower_mark_eV": -6.5, "upper_mark_eV": -2.2}, "O 2p": {"electrons_per_atom": 5.1, "centre_eV": -3.94, "lower_mark_eV": -6.6, "upper_mark_eV": -1.7}}, "states_at_the_fermi_level_per_eV_per_atom": 0.35, "mean_states_per_eV_per_atom_in_ranges_from_the_fermi_level": {"−1.5 to 0 eV": 0.24, "−0.3 to 0 eV": 0.3, "0 to 0.3 eV": 0.45, "0 to 1.5 eV": 0.25}, "shares_at_the_fermi_level_percent": {"O 2p": 53, "Ag 4d": 40, "the rest": 7}, "states_at_the_fermi_level_per_eV_per_atom_of_its_element": {"Ag 4d": 0.37, "Ca 3d": 0.009, "O 2p": 0.37}}, "ground_state": {"method": "r²SCAN", "program": "our DFT code", "energy_above_hull_meV_per_atom": 12, "magnetic_order": "none"}, "notes_on_the_results": {"notes": ["Within 1.5 eV of the Fermi level the density of states, per eV and atom and averaged over about 0.1 eV, is highest (0.50) at +0.15 eV. It stays above half of that from −0.58 to +0.38 eV. Unaveraged, it is under 0.002, as in a gap or a very light band, from about +1.13 to +1.38 eV.", "The remaining notes are on the crystal's structure and ground state.", "By the formula's charges, there are holes on its Ag or its anions, which r²SCAN may spread too far. So the real crystal may have moments or a gap, as most other salts with such holes do in our calculations."]}, "run_times": {"this_property": ["Our DFT code, r²SCAN single point with density of states, 2 runs (16 atoms, 6×6×6 k-mesh, 11×11×11 k-mesh for the density of states): 11 to 14 s each on 16 vCPUs (AMD EPYC).", "Of these, the runs added for the analysis of the shells (methods run: r²SCAN) used 3.7 vCPU-minutes.", "Of these, the runs added for the analysis of the Fermi level (methods run: r²SCAN) used 2.9 vCPU-minutes.", "A calculation may also rest on runs that weren't added for it."]}}